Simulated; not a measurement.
{"formula": "Gd4GaSbS9", "space_group": "Aea2", "property": "relaxed structure and ground state", "method": {"name": "rVV10", "program": "VASP 6.6.1", "in_general": "The crystal is relaxed with density functional theory in VASP, a plane-wave PAW code, using rVV10, a nonlocal van der Waals functional, with spin. DFT starts from a learned potential's guess (PET-MAD or PET-OMat) where that lies near the starting structure, and from the starting structure too where the guess goes far. A few collinear magnetic orders are tried wherever a moment survives, and the relaxation keeps the starting symmetry unless such an order lowers it. All this is at 0 K, for perfectly ordered crystals, without zero-point energy, spin–orbit coupling or a Hubbard U. VASP gives the energies, forces and stresses, and our own optimiser moves the atoms and the cell, with the stress corrected for the finite cutoff."}, "structure": {"cell": {"a": 13.721, "b": 14.061, "c": 14.258}, "sites": [["Gd", "8b", 0.1, 0.1717, 0], ["Gd", "8b", 0.1029, 0.11, 0.4498], ["Gd", "8b", 0.1849, 0.1654, 0.7174], ["Gd", "8b", 0.1871, 0.3906, 0.4895], ["Ga", "8b", 0.0903, 0.3949, 0.226], ["Sb", "8b", 0.1139, 0.4202, 0.7589], ["S", "4a", 0, 0, 0.0056], ["S", "4a", 0, 0, 0.6318], ["S", "8b", 0.0115, 0.1947, 0.8197], ["S", "8b", 0.0689, 0.2538, 0.5749], ["S", "8b", 0.0816, 0.0953, 0.2511], ["S", "8b", 0.1001, 0.4092, 0.9339], ["S", "8b", 0.1897, 0.3015, 0.1312], ["S", "8b", 0.1963, 0.488, 0.3146], ["S", "8b", 0.2444, 0.2326, 0.3851], ["S", "8b", 0.2475, 0.0572, 0.0695]], "relaxed_in": "rVV10", "starting_structure": "a measured one from the Crystallography Open Database", "before_relaxation": {"space_group": "Aea2", "cell": {"a": 13.573, "b": 13.896, "c": 14.098}, "sites": [["Gd", "8b", 0.101, 0.172, 0], ["Gd", "8b", 0.1039, 0.1115, 0.4466], ["Gd", "8b", 0.1817, 0.1657, 0.7164], ["Gd", "8b", 0.1859, 0.3907, 0.4893], ["Ga", "8b", 0.0923, 0.3948, 0.2267], ["Sb", "8b", 0.1127, 0.4204, 0.7597], ["S", "4a", 0, 0, 0.0077], ["S", "4a", 0, 0, 0.6365], ["S", "8b", 0.0072, 0.1948, 0.8212], ["S", "8b", 0.0677, 0.253, 0.5746], ["S", "8b", 0.0815, 0.0936, 0.2481], ["S", "8b", 0.0994, 0.41, 0.9325], ["S", "8b", 0.19, 0.3021, 0.1313], ["S", "8b", 0.1973, 0.4885, 0.314], ["S", "8b", 0.2459, 0.2342, 0.3832], ["S", "8b", 0.249, 0.0572, 0.0691]]}}, "values": {"volume_Å3_per_atom": 22.92, "density_g_per_cm3": 5.36, "formation_energy_eV_per_atom": -1.643, "band_gap_eV": 1.45, "least_direct_gap_eV": 1.45, "magnetic_order": "antiferromagnetic", "net_spin_moment_μB_per_formula_unit": 0.0, "largest_atomic_spin_moment_μB": 6.88}, "measured": ["Measured at an unlisted temperature: a = 13.573 Å, b = 13.896 Å and c = 14.098 Å (Chen et al., Journal of the American Chemical Society, 2011; COD 4105841). The relaxed volume is 3.5% larger. In the measured cell, the relaxed fractional coordinates put every atom within 0.08 Å of its measured place."], "notes_on_the_results": {"notes": ["Relaxed Gd₄GaSbS₉: space group Aea2, 60 atoms in the primitive cell, 22.92 Å³ per atom, 5.36 g/cm³", "Neighbours: Gd1 has 7 S (6 at 2.76 to 2.89 and 1 at 3.47 Å) [1 more S at 3.75 Å]. Gd2 has 7 S (6 at 2.74 to 2.86 and 1 at 3.33 Å) [2 more S at 3.67 to 3.78 Å]. Gd3 has 8 S (6 at 2.75 to 2.86 and 2 at 3.39 to 3.65 Å). Gd4 has 7 S at 2.73 to 3.04 Å [1 more S at 3.84 Å]. Ga has 4 S (1 at 2.31, 2 at 2.33 and 1 at 2.35 Å) [GaS₄ tetrahedron, angles 105 to 113°]. Sb has 4 S at 2.50 to 2.88 Å [SbS₄, all to one side, with angles of 79 to 160°]. S1 has 4 Gd (2 at 2.78 and 2 at 3.00 Å). S2 has 2 Ga at 2.35 Å (110° apart) and 4 Gd (2 at 3.33 and 2 at 3.65 Å). S3 has 1 Ga at 2.31 Å and 2 Gd at 2.82 and 2.86 Å. S4 and S9 have 4 Gd at 2.74 to 2.86 Å. S5 has 2 Sb at 2.50 and 2.69 Å and 2 Gd at 2.86 and 3.39 Å. S6 has 1 Sb at 2.51 Å and 4 Gd (3 at 2.81 to 3.04 and 1 at 3.47 Å). S7 has 1 Ga at 2.33 Å and 3 Gd (1 at 2.85, 1 at 2.89 and 1 at 2.92 Å). S8 has 1 Ga at 2.33 Å, 2 Gd at 2.85 and 2.86 Å and 1 Sb at 2.88 Å. S10 has 4 Gd (1 at 2.73, 1 at 2.76 and 2 at 2.77 Å). The shortest Gd–Sb distance is 3.76 Å, Sb–Sb 3.85 Å, Ga–Ga 3.86 Å and Gd–Ga 3.87 Å.", "Formation energy: −1.643 eV per atom, from hcp Gd (space group P6_3/mmc, antiferromagnetic in rVV10, unlike the real metal), α-Ga (space group Cmce), rhombohedral Sb (space group R-3m) and orthorhombic S₈ (space group Fddd).", "Magnetism: antiferromagnetic, with no net moment. Spins are parallel out to 4.04 Å, and opposed in all of the Gd2–Gd3 pairs at 4.05 Å and in all of the Gd1–Gd4 pairs at 4.13 Å. The spins form alternating (100) layers, 1.2 to 2.8 Å apart. The pairs that S bridges at over 140° are Gd–S–Gd at 5.31 to 6.88 Å (141 to 177°), all opposed; and Gd–S–Gd at 5.48 to 6.72 Å (147 to 160°), all parallel. The moments within atomic spheres, whose radii are about 0.4 of each atom's shortest bond and so grow with it, are Gd1 ±6.88, Gd2 ±6.88, Gd3 ±6.88, Gd4 ±6.88 μB. A doubled cell would be over our limit of 80 atoms, so spins that are one cell apart were parallel in every start.", "This is the lowest state found from 11 collinear starts. On the structure relaxed from parallel spins, rougher runs with fewer k-points give the states these energies in meV per Gd, by the share of pairs that are opposed: this order (none of Gd1–Gd4 at 4.04 Å, all of Gd2–Gd3 at 4.05 Å, all of Gd1–Gd4 at 4.13 Å, all of Gd1–Gd2 at 4.23 Å, all of Gd3–Gd4 at 5.31 Å, all at 5.35 Å and all of Gd1–Gd1 at 5.55 Å), −3.2; none of Gd1–Gd4 at 4.04 Å, all of Gd2–Gd3 at 4.05 Å, all of Gd1–Gd4 at 4.13 Å, none of Gd1–Gd2 at 4.23 Å, none of Gd3–Gd4 at 5.31 Å, none at 5.35 Å and all of Gd1–Gd1 at 5.55 Å, −3.2; all of Gd1–Gd4 at 4.04 Å, all of Gd2–Gd3 at 4.05 Å, all of Gd1–Gd4 at 4.13 Å, none of Gd1–Gd2 at 4.23 Å, none of Gd3–Gd4 at 5.31 Å, none at 5.35 Å and none of Gd1–Gd1 at 5.55 Å, −3.1; parallel, 0. With the full k-points, and relaxed only where that promised a gain, this state lies 3.2 meV per Gd below parallel spins. Relaxing this order promised next to no gain, so its structure is the one to which the parallel start relaxed. The list leaves out further states, from −3.1 up.", "Band gap (rVV10): 1.45 eV, direct, at a point near k = (0.33, 0, 0). The conduction bands are as low at the zone-boundary point k = (0, 0.5, 0.5), to within 0.01 eV. Here k is in the reciprocal axes of the conventional cell."]}, "run_times": {"this_calculation": ["The learned potential PET-OMat, first guess at the structure, which DFT may not use (60 atoms): 10 s on 4 vCPUs (Intel Xeon).", "VASP, rVV10 single point, 15 runs (60 atoms, spin-polarised): from 11 min (4 k-points, light settings) to 64 min (3×3×3 k-mesh) on 32 vCPUs, summing to 6.5 h.", "The learned potential PET-OMat, finite-difference Hessian to precondition DFT's relaxation (60 atoms): 14 s on 4 vCPUs (Intel Xeon).", "VASP, rVV10 relaxation (60 atoms, 4 k-points, spin-polarised, 5 steps): 86 min on 32 vCPUs (AMD EPYC).", "VASP, rVV10 single point with band energies (60 atoms, 3×3×3 k-mesh, bands at 85 k-points, spin-polarised): 9.9 h on 32 vCPUs (AMD EPYC).", "Together these used 571 vCPU-hours."]}}